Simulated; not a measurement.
{"formula": "BaIn2Ge", "space_group": "Cmcm", "property": "Bader charges", "method": {"name": "r²SCAN, with Bader's analysis of the density", "program": "our DFT code", "known_error": "In our tests on over 100 crystals, our DFT code's and VASP's mean charges of an element differed by 0.01 e in the median, and by about 0.3 e at most, in perchlorates, where our DFT code's match a calculation with all the electrons."}, "notes": ["Sites are numbered by element in the order of the structure's list, and are given only where an element's atoms differ by 0.05 e or more.", "A Bader charge is not an oxidation state: in a salt it's usually smaller, and in an alloy it also counts how the atoms share the space.", "Our own script averages the atoms' charges, and gives any maximum of the density on a bond between two like atoms of a non-metal or metalloid to those atoms.", "Electrons between the atoms, as in an electride, count as an atom's unless the density has a maximum there."], "structure": {"cell": {"a": 5.22, "b": 18.982, "c": 4.873}, "sites": [["Ba", "4c", 0, 0.1079, 0.25], ["In", "4c", 0, 0.4649, 0.25], ["In", "4c", 0, 0.7541, 0.25], ["Ge", "4c", 0, 0.3228, 0.25]], "relaxed_in": "r²SCAN", "starting_structure": "a calculated one from the Alexandria database"}, "values": {"mean_charges_e": {"Ba": 1.25, "In": -0.22, "Ge": -0.81}, "charges_of_unlike_sites_e": {"In1": -0.5, "In2": 0.06}, "mean_basin_volumes_Å3": {"Ba": 30.3, "In": 30.9, "Ge": 28.6}}, "ground_state": {"method": "r²SCAN", "program": "our DFT code", "energy_above_hull_meV_per_atom": 92, "magnetic_order": "none"}, "run_times": {"this_property": ["Our DFT code, r²SCAN single point with Bader charges (8 atoms, 384 k-points): 25 s on 4 vCPUs (AMD EPYC)."]}}